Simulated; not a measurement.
{"property": "capture of carriers at a defect's level", "host": "Hf₀.₅Zr₀.₅O₂ in hafnia's polar orthorhombic form, with Hf and Zr in alternate (001) planes", "formula": "HfZrO4", "space_group": "Pc", "defect": "S on a site of O", "symbol": "S_O", "level": "(+1/0)", "lies_on": "site 2 of O's 4 kinds (2 Hf and 1 Zr at a mean 2.11 Å in the crystal)", "series": ["Capture at the levels of S_O in Hf₀.₅Zr₀.₅O₂ in hafnia's polar orthorhombic form, with Hf and Zr in alternate (001) planes", "Capture at the (+1/0) level of S_O in Hf₀.₅Zr₀.₅O₂ in hafnia's polar orthorhombic form, with Hf and Zr in alternate (001) planes, alone and with a neighbouring defect", "Capture at the (+1/0) level of defects on a site of O in Hf₀.₅Zr₀.₅O₂ in hafnia's polar orthorhombic form, with Hf and Zr in alternate (001) planes", "Capture at the (+1/0) level of S on an anion's site, in several hosts"], "method": "Every value is calculated by DFT, and not measured, in our plane-wave PAW DFT code. Each is under its method's name: the screened hybrid HSE06; DD-r²SCAN, which is r²SCAN with a share of 1/ε∞ = 0.205 of unscreened exact exchange; the middle-range hybrid HISS; or plain r²SCAN, whose gap is too narrow. The cell has 144 sites, on r²SCAN's lattice, with one mean-value k-point and smooth cutoffs centred on 510 eV (HSE06 and HISS) and 540 eV (DD-r²SCAN and r²SCAN). Each charge's start came from a search of many sites, shapes and spins in r²SCAN and HSE06. HSE06 relaxed those starts. To find two states that a downhill path joins, one charge's structure is then given the other charge and relaxed. Each method relaxed both states at those spins, and followed each along the line through the minima, with closed shells kept unpolarised. Lower electronic states were searched for at both minima's structures, and not at the other points. The points take a looser SCF tolerance than the default, which moved a test's energy by under 0.2 meV. Where the carrier leaves its orbital on the defect, the difference of the two curves is extended as a straight line. Levels have Kumagai and Oba's correction (Phys. Rev. B 89, 195205), and count from that method's own band edges. The ions beyond the cell are added, as a second vibration that a point charge displaces, to the relaxation energies, Huang–Rhys factors, light, barriers and cross-sections. Cross-sections follow Alkauskas, Yan and Van de Walle (Phys. Rev. B 90, 075202), on each method's anharmonic curves. All take HSE06's electron–phonon coupling with the bands within 26 meV of the edge, uncorrected for the cell's charge, and a point charge's Sommerfeld factor at HSE06's harmonic mean mass. That analysis is by our own code. There is no spin–orbit coupling, dispersion term, vibrational entropy or narrowing of the gap by vibrations.", "lab_check": {"result": "This kind missed most of the marks that were set before it was compared with measurements. Only its levels passed. The figures are HSE06's, mostly for Si, Ge and GaN, and no gate oxide or silicon nitride was checked.", "levels": "Passed in HSE06 and DD-r²SCAN, and missed in the other two. 55 of 57 were found, and missed by 0.13 eV on average (10% of the gap), and by up to 0.67. DD-r²SCAN's missed by 0.13, HISS's by 0.18 and r²SCAN's by 0.28. Differences within a host missed by 0.14 eV, which is 90% of their mean size, though those over 0.2 eV had the right sign in 93% of pairs. The only three in oxides (Ga₂O₃ and ZnO) were all about 0.4 eV too shallow (34 to 71% of their depth). HSE06's gaps of GaN and AlN are 8% too narrow, and the other hybrids' 5 to 16% too wide. Oxides' gaps may be further off.", "relaxation_energies": "Missed. 20 were too large by 0.17 eV on average (53% of the measured mean), as an offset and not a factor, and the other hybrids' were larger still. In GaN about 0.07 eV of that comes from how the measured ones are defined. Changes within a host were good to 28%, and those over 0.1 eV had the right sign in 96% of pairs. Ten phonon energies were 37% too low, largely as they leave out the ions beyond the cell.", "light": "Missed. All 16 energies were too low, by 0.45 eV on average (17%; DD-r²SCAN's missed by 12% and HISS's by 11%) and by up to 1.3 in ZnO, though changes over 0.2 eV within a host all had the right sign. Ten widths in GaN were within 11% on average, but their order was unreliable.", "cross_sections": "Missed badly. 30 of 44 got a value. The 16 that release under three times their relaxation energy were off by a median factor of 10, and by up to 10⁵. The other 14 were off by a median factor of about 6,000, and by up to 10¹⁰ or more, nearly all too low, as were all 7 at attractive centres.", "barriers": "Missed. The cross-sections' own had a value for only 11, which missed by 0.02 eV on average, or as much as their size. Of the 16 classical barriers on the curves, 8 were under 0.1 eV, and the rest were 0.12 to 2.3 eV. So a high barrier or a small cross-section here doesn't show that the real capture is slow."}, "known_error": "A random sample, of 69 levels of 25 defects, was repeated in HSE06 in a cell about twice as large, at one k-point. In gaps over 2 eV the levels moved by 0.3% of the gap on average, the relaxation energies by 1.5% of their mean and the barriers by 5% of theirs. In narrower gaps those were 1.3%, 7% and 27%, the last mostly in a few cases. Cross-sections typically moved under twofold, but at worst by over 10⁵ (in Ge). By the later, fuller set of those repeats, about one in nine distances between the minima, and one in seven Huang–Rhys factors, moved by 10% or more. Searching 26 crossings in all coordinates changed their barriers by about 20% of their mean, and lowered 5 by over 0.1 eV. In a small cell, VASP's HSE06 repeated 172 sums of the two relaxation energies to 0.3% of their mean in the wider gaps, and to 0.5% in the narrower. In one more it ended in another electronic state, and was 55% higher. A barrier that rests on an extended curve is rough. Searching 47 defects again, with three times the random moves, found a state that was over 0.1 eV lower at 5 of their 154 stable charges (3%), all in oxides.", "definitions": "Q is the mass-weighted distance along the straight line from the higher charge's minimum (x = 0) to the lower's (x = 1). A charge's relaxation energy is its energy at the other's structure above its own minimum. Its phonon energy is from the cell's curvature along Q about that minimum, and its Huang–Rhys factor counts the phonons in its relaxation. A barrier on the curves is the least classical energy at which the two states meet, with the carrier at its band's edge. Tunnelling or a crossing off the line can make a real activation energy far lower, and a repulsive centre's field adds to it. Marcus's is (released − λ)²/4λ, for the mean relaxation energy λ, where the two are within twofold. A capture is inverted if it releases more than the final charge's relaxation energy. Light's energies are vertical ones, between the level and that band's edge. They're given where they lie in the gap and both charges keep the carrier on the defect, and don't show that it glows. A width is at half height, for a Gaussian. It takes one vibration along the line for all those in the cell, and so is narrower than they would give wherever soft and stiff ones both take part. A cross-section is for direct capture by many phonons alone, into one final structure, and is the coefficient over √(3kT/m), with the density-of-states mass. It leaves out capture through excited or hydrogen-like states, other vibrations, Auger capture and light, so a real one can be far larger. The carrier is taken to be in its band, though many oxides trap holes by themselves. A host's atom between the sites, with an empty site beside it, has sometimes just swung aside by about 1 Å, with its bonds whole. A small v is a vacancy.", "notes_with_values_in_HSE06_unless_they_name_another_method": ["In this host HSE06 traps a hole with no defect, about 0.35 eV from its band's edge. So a defect binds one only by as much as its level is deeper than that."], "band_gap_eV": {"HSE06": 5.62, "DD-r²SCAN": 6.33, "HISS": 6.49, "r²SCAN": 4.47}, "level_above_valence_band_eV": {"HSE06": 1.52, "DD-r²SCAN": 1.88, "HISS": 2.03, "r²SCAN": 0.88}, "distance_between_the_minima_u½Å": {"HSE06": 2.75, "DD-r²SCAN": 2.69, "HISS": 2.71, "r²SCAN": 2.53}, "longest_move_of_an_atom_Å": {"HSE06": 0.26, "DD-r²SCAN": 0.25, "HISS": 0.26, "r²SCAN": 0.21}, "part_of_each_relaxation_energy_from_ions_beyond_the_cell_eV": 0.29, "states": [{"charge": 1, "net_spin_μB": 1, "structure_in_HSE06": "One S lies on a 3-fold site of O, with 2 Hf at 2.37 to 2.47 Å, 1 Zr at 2.49 Å and 8 O at 2.62 to 3.01 Å.", "relaxation_energy_eV": {"HSE06": 0.91, "DD-r²SCAN": 0.94, "HISS": 1.0, "r²SCAN": 0.78}, "phonon_energy_meV": {"HSE06": 27, "DD-r²SCAN": 29, "HISS": 30, "r²SCAN": 27}, "Huang_Rhys_factor": {"HSE06": 26.0, "DD-r²SCAN": 26.0, "HISS": 28.0, "r²SCAN": 22.0}}, {"charge": 0, "net_spin_μB": 0, "structure_in_HSE06": "One S lies 0.40 Å from a 3-fold site of O, with 2 Hf at 2.36 to 2.40 Å, 2 Zr at 2.49 to 2.99 Å and 7 O at 2.61 to 2.99 Å.", "relaxation_energy_eV": {"HSE06": 1.01, "DD-r²SCAN": 1.03, "HISS": 1.07, "r²SCAN": 0.91}, "phonon_energy_meV": {"HSE06": 28, "DD-r²SCAN": 29, "HISS": 30, "r²SCAN": 28}, "Huang_Rhys_factor": {"HSE06": 29.0, "DD-r²SCAN": 29.0, "HISS": 30.0, "r²SCAN": 25.0}}], "electron_capture": {"reaction": "S_O(+1) + e⁻ → S_O(0)", "centre": "attractive", "energy_released_eV": {"HSE06": 4.1, "DD-r²SCAN": 4.45, "HISS": 4.46, "r²SCAN": 3.59}, "barrier_on_the_curves_eV": {"HSE06": "over 2.5", "DD-r²SCAN": "over 2.5", "HISS": "over 2.5"}, "Marcus's_barrier_eV": {"HSE06": "over 2.5", "DD-r²SCAN": "over 2.5", "HISS": "over 2.5", "r²SCAN": 2.23}, "emitted_light_eV": {"HSE06": 3.09, "DD-r²SCAN": 3.43, "HISS": 3.39, "r²SCAN": 2.69}, "its_width_at_0_K_eV": {"HSE06": 0.5, "DD-r²SCAN": 0.51, "HISS": 0.51, "r²SCAN": 0.48}, "absorbed_light_that_frees_the_carrier_eV": {"HSE06": 5.01, "DD-r²SCAN": 5.39, "HISS": 5.47, "r²SCAN": 4.37}, "doubts_on_the_cross_section": "In HSE06 the capture releases over three times its relaxation energy, where one vibration gives far too little, and other routes usually take over. An attractive centre often captures much faster through its hydrogen-like states.", "direct_multiphonon_cross_section_at_300_K_cm²": {"HSE06": "under 1e-24", "DD-r²SCAN": "under 1e-24", "HISS": "under 1e-24", "r²SCAN": "under 1e-24"}, "in_HSE06": {"coupling_eV_per_u½Å": 0.017, "coupling_taken_at": "S_O(0)", "Sommerfeld_factor_at_300_K": 9.2}}, "hole_capture": {"reaction": "S_O(0) + h⁺ → S_O(+1)", "centre": "neutral", "energy_released_eV": {"HSE06": 1.52, "DD-r²SCAN": 1.88, "HISS": 2.03, "r²SCAN": 0.88}, "barrier_rests_on_an_extended_curve_in": "DD-r²SCAN and r²SCAN", "barrier_on_the_curves_eV": {"r²SCAN": 0.0}, "Marcus's_barrier_eV": {"HSE06": 0.08, "DD-r²SCAN": 0.2, "HISS": 0.24, "r²SCAN": 0.0}, "emitted_light_eV": {"HSE06": 0.61, "DD-r²SCAN": 0.94, "HISS": 1.03, "r²SCAN": 0.09}, "its_width_at_0_K_eV": {"HSE06": 0.45, "DD-r²SCAN": 0.47, "HISS": 0.48}, "absorbed_light_that_frees_the_carrier_eV": {"HSE06": 2.53, "DD-r²SCAN": 2.9, "HISS": 3.11, "r²SCAN": 1.78}, "direct_multiphonon_cross_section_at_300_K_cm²": {"HSE06": 2.5e-16, "DD-r²SCAN": 7.2e-18, "HISS": 3.7e-18, "r²SCAN": 4.1e-15}, "its_range_among_the_hybrids_in_decades": 1.8, "in_HSE06": {"coupling_eV_per_u½Å": 0.013, "coupling_taken_at": "S_O(+1)", "Sommerfeld_factor_at_300_K": 1.0, "coefficient_at_300_K_cm³_per_s": 1.8e-09, "cross_section_cm²": {"150 K": 1.9e-16, "450 K": 3.6e-16}, "its_activation_energy_near_300_K_eV": 0.02}}, "agreement_between_methods": {"the_level_lies": {"in the gap's lower half": "HSE06, DD-r²SCAN, HISS and r²SCAN"}, "the_lower_barrier_on_the_curves_is": {"the hole's": "HSE06, DD-r²SCAN, HISS and r²SCAN"}, "the_electron's_capture_is": {"inverted": "HSE06, DD-r²SCAN, HISS and r²SCAN"}, "the_hole's_capture_is": {"inverted": "HSE06, DD-r²SCAN, HISS and r²SCAN"}, "range_of_λ_among_the_hybrids_as_percent_of_its_mean": 8}, "atoms_in_HSE06": {"orbital_that_takes_the_carrier": "By Löwdin's projections at x = 0.5 and one k-point, which can make like atoms differ, it has 59% on S1 (mostly p), 8% on O1 (mostly p), 7% on O3 (mostly p) and 5% on O4 (mostly p), and 2% on the half of the atoms that is furthest from the defect.", "bonds_and_near_distances_that_change_most_Å_from_+1_to_0": ["Zr2–S1 3.271 → 2.994", "Zr3–S1 3.355 → 3.589", "Hf3–S1 3.478 → 3.260", "Hf4–S1 3.571 → 3.421", "Zr4–O4 2.286 → 2.182", "Hf5–O3 2.259 → 2.158"], "columns": "atom | place at x = 0, in Å from the defect's middle | move to x = 1, in Å | moments at x = 0 and 1, in μB | Bader charges likewise", "nearest_atoms": ["S1 | 0.00 0.00 0.00 | 0.09 -0.16 0.18 | 0.58 0.00 | -0.69 -1.15", "Hf1 | 0.91 2.07 0.71 | -0.02 -0.08 -0.02 | 0.01 0.00 | 2.66 2.66", "Hf2 | -2.05 -1.20 0.66 | -0.01 0.07 -0.03 | 0.02 0.00 | 2.70 2.69", "Zr1 | 0.46 -1.12 -2.18 | 0.00 0.02 0.08 | 0.01 0.00 | 2.65 2.65", "O1 | 2.50 0.77 -0.07 | 0.11 0.04 0.00 | 0.09 0.00 | -1.34 -1.37", "O2 | -0.87 -2.40 -0.71 | -0.01 -0.02 0.00 | 0.00 0.00 | -1.38 -1.38", "O3 | -2.66 0.59 -0.13 | -0.12 0.02 -0.01 | 0.11 0.00 | -1.34 -1.38", "O4 | 1.77 -1.97 -0.72 | 0.07 -0.07 -0.03 | 0.05 0.00 | -1.37 -1.39", "Zr2 | 0.39 -0.96 3.10 | -0.01 0.00 -0.06 | 0.01 0.00 | 2.75 2.73", "Zr3 | -2.17 1.66 -1.95 | -0.01 -0.01 0.02 | 0.00 0.00 | 2.75 2.75", "Hf3 | 0.74 -3.35 0.57 | 0.00 0.02 0.00 | 0.00 0.00 | 2.79 2.79", "Hf4 | 3.38 -0.99 0.58 | 0.00 0.01 -0.01 | 0.01 0.00 | 2.79 2.78", "Hf5 | -4.49 1.68 0.62 | -0.01 0.00 -0.01 | 0.01 0.00 | 2.78 2.78", "Zr4 | 3.08 -3.40 -1.95 | 0.01 0.01 0.00 | 0.00 0.00 | 2.74 2.75"]}, "curves_in_HSE06": {"columns": "x | Q in u½Å | the cell's energy in eV above its own minimum, of S_O(+1) | of S_O(0). Brackets mark a point that the curve leaves out, as one charge's electrons are changing their state there or before it, and a dash one that wasn't obtained.", "points": ["-1.87 | -5.16 | 2.597 | 5.838", "-1.39 | -3.81 | 1.404 | 4.085", "-0.92 | -2.53 | 0.609 | 2.667", "-0.46 | -1.27 | 0.149 | 1.543", "0.00 | 0.00 | 0.000 | 0.722", "0.25 | 0.69 | 0.041 | 0.405", "0.50 | 1.38 | 0.162 | 0.180", "0.75 | 2.06 | 0.358 | 0.045", "1.00 | 2.75 | 0.621 | 0.000", "1.44 | 3.96 | 1.232 | 0.141", "1.91 | 5.25 | (2.039) | 0.605", "2.37 | 6.53 | – | 1.413", "2.84 | 7.83 | – | 2.624"]}, "host_crystal": {"primitive_cell_Å": ["0.0000 5.0511 0.0000", "-0.0077 0.0000 5.0781", "5.2654 0.0000 -0.0080"], "supercell_matrix": [[-2, 1, -1], [1, -2, -1], [-1, -2, 1]], "nearest_image_Å": 12.5, "means_over_directions_in_r²SCAN": {"optical_permittivity": 4.88, "static_permittivity": 23.6, "mean_longitudinal_optical_phonon_meV": 83}, "masses_of_one_band_and_valley_in_HSE06": {"electron": {"density_of_states": 1.8, "harmonic_mean": 1.8}, "hole": {"density_of_states": 2.5, "harmonic_mean": 1.7}}}, "notes_on_the_results": {"notes_with_values_in_HSE06_unless_they_name_another_method": ["S_O(+1) is never the lowest charge (a negative U), by at least 0.44 eV: +2 and 0 are equal at 1.96 eV from the valence band's edge."]}, "run_times": ["HSE06 relaxation and search for lower electronic states in our DFT code, 3 runs (144 atoms): 27 to 33 s each on one H100.", "HSE06 in our DFT code: both charges' relaxations, the points of both curves, and the searches for lower electronic states (144 atoms): 209 s on one H100.", "HSE06 relaxation of the perfect supercell, and band edges in the primitive cell, in our DFT code (144 atoms): 24 s on one H200.", "HSE06 electron–phonon couplings with the band edges in our DFT code (144 atoms): 148 s on one H100.", "DD-r²SCAN in our DFT code: both charges' relaxations, the points of both curves, and the searches for lower electronic states (144 atoms): 242 s on one H100.", "DD-r²SCAN relaxation of the perfect supercell, and band edges in the primitive cell, in our DFT code (144 atoms): 24 s on one H200.", "HISS in our DFT code: both charges' relaxations, the points of both curves, and the searches for lower electronic states (144 atoms): 278 s on one H100.", "HISS relaxation of the perfect supercell, and band edges in the primitive cell, in our DFT code (144 atoms): 34 s on one H200.", "r²SCAN in our DFT code: both charges' relaxations, the points of both curves, and the searches for lower electronic states (144 atoms): 956 s on 32 vCPUs (AMD EPYC 9755).", "r²SCAN relaxation of the perfect supercell, and band edges in the primitive cell, in our DFT code (144 atoms): 17 s on 32 vCPUs (AMD EPYC)."]}